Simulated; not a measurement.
{"formula": "ErHCl", "space_group": "R-3m", "property": "Raman spectrum", "method": {"name": "harmonic modes at Γ, from force constants by displacements in r²SCAN+rVV10", "program": "Our DFT code, with our own scripts for the modes and their symmetries", "known_error": "In our tests on 8 metals, half of 23 measured Raman lines were met within 2.1%, but three were 13 to 15% off."}, "notes": ["Only a few kinds of bond are examined in naming a mode's motion, so it may also stretch others.", "The lines' areas aren't calculated.", "The k-points can move a metal's low modes far: in our tests a denser mesh raised one by half in one metal, and made a large imaginary one real in another.", "Our tests of these vibrations against measurement had no crystal with a partly filled 4f shell in the core.", "The remaining notes are on the crystal's structure and ground state.", "Er is calculated as trivalent, with its 4f electrons held in the core, so their moment and levels are left out. Its PAW file is pslibrary's, regenerated with an added f projector that was set by agreement with VASP."], "caution": "Some of these results are doubtful; see the notes after them.", "values": {"lines_allowed_by_symmetry": 6, "strongest_line_cm-1": null, "strongest_line_percent_of_area": null, "strongest_line_efficiency_1e-9_per_cm_per_sr": null, "total_efficiency_1e-9_per_cm_per_sr": null, "lines": [{"frequency_cm-1": 67, "symmetry": "Eg", "kinetic_energy_and_motion": "Er 79%, Cl 21%"}, {"frequency_cm-1": 126, "symmetry": "A1g", "kinetic_energy_and_motion": "Er 79%, Cl 21%"}, {"frequency_cm-1": 188, "symmetry": "Eg", "kinetic_energy_and_motion": "Cl 79%, Er 21%"}, {"frequency_cm-1": 268, "symmetry": "A1g", "kinetic_energy_and_motion": "Cl 79%, Er 21%"}, {"frequency_cm-1": 1138, "symmetry": "Eg", "kinetic_energy_and_motion": "H 100%; stretches Er–H"}, {"frequency_cm-1": 1141, "symmetry": "A1g", "kinetic_energy_and_motion": "H 100%; stretches Er–H"}], "optical_modes_by_where_symmetry_allows_them": {"Raman": "3A1g + 3Eg", "infrared": "2A2u + 2Eu"}}, "structure": {"cell": {"a": 3.676, "c": 26.955}, "sites": [["Er", "6c", 0, 0, 0.1172], ["H", "6c", 0, 0, 0.1971], ["Cl", "6c", 0, 0, 0.3885]], "relaxed_in": "r²SCAN+rVV10", "starting_structure": "a measured one from the Crystallography Open Database"}, "ground_state": {"method": "r²SCAN+rVV10", "program": "our DFT code", "energy_above_hull_meV_per_atom": 0, "magnetic_order_without_4f_moments": "none"}, "notes_on_the_results": {"notes": ["In r²SCAN+rVV10 the crystal has no gap, so any laser would be in resonance.", "A separate calculation of its harmonic spectrum, by frozen waves, found no imaginary mode at its own wavevectors."]}, "run_times": {"this_property": ["Our DFT code, r²SCAN+rVV10 finite-difference Γ-point phonons with their ground state (6 atoms, 1,024 k-points): 44 s on 16 vCPUs (AMD EPYC)."]}}